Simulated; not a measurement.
{"material": "amorphous SiO₂/largely crystalline HfO₂ with an oxide layer of 75% Te and 25% Dy", "family": "dipole layers between amorphous silica and largely crystalline hafnia", "design": {"dopant": "Te", "codopant": "Dy", "share": 25}, "added_cations_1e14_per_cm2": {"Dy": 1.81, "Te": 5.44}, "method": "Learned potentials made this structure. NEP89 quenched the two films, and PET-MAD relaxed them, and then, with every mass set to 25 u, melted the middle of the stack at 5000 K, held it at 3200 K for 4.5 ps, cooled it to 1400 K in 9 ps and then to 100 K, and relaxed it. r²SCAN in our DFT code at 500 eV (PAW, Γ point, dipole correction) then relaxed it for up to 12 steps, towards 0.12 eV/Å. Atoms tagged 0 stayed where the potentials put them, and those tagged 2 moved as one body. The undoped stacks' and crystalline oxides' values were calculated beforehand in our DFT code, with the same PAW files. A threshold shift is the vacuum step of a blank, which is the same stack with a layer of HfO₂, less this stack's. The learned potential is poor for open 4f shells, so it melted Y in place of Dy, and only the DFT relaxation tells the two apart. There Dy is trivalent, with its 4f electrons held in the core, so their levels are left out of the gap.", "check_against_measurements": "This method missed its check: for six elements, differences between mean shifts were 0.32 V off, where 0.25 was allowed and predicting no change gives 0.44. That supports a large change's direction, and not its size. The other quantities are unchecked. Measured with Dy alone, in other stacks: about −0.25 V from a 1 nm cap, of which an unknown share reached the interface (Van Elshocht et al., Journal of Vacuum Science and Technology B 27, 209, 2009). No measured shift was compared for Te.", "limits": "There is no silicon channel, gate metal or fixed charge, and the layer was put at the interface by hand. The potentials have no explicit long-range electrostatics. PET-MAD's energies favour large dipoles more than r²SCAN's do, so it probably exaggerates differences between layers. The slab's free faces can set its gap. The melt's height is fixed by an assumed volume for each oxide, which the added thickness mostly repeats.", "note": "This is one small glass. Its step scatters from glass to glass by 0.6 to 1.2 V, depending on the layer, so only the mean of many is a prediction. A state's shares are as our DFT code divides it among the atoms, and another division would give other shares.", "caution": "Some of these results are doubtful; see the notes after them.", "zero_of_the_shifts": "The blank only adds HfO₂ to HfO₂, which should shift nothing, yet its vacuum step lies 0.26 ± 0.05 V from that of the stack with no layer, for an unknown cause. So the zero of these shifts is unsure by about that much, and those from the blank were mostly more negative than the measured ones.", "threshold_shift_of_all_cells_V": {"mean": -0.775, "standard_error": 0.076, "cells": 127, "mean_from_the_stack_with_no_layer": -0.503}, "r2SCAN": {"vacuum_step_hafnia_less_silica_eV": -0.008, "slab_gap_eV": 2.927, "highest_filled_state_shares": {"O": 0.95, "Si": 0.0, "Hf": 0.05, "Te": 0.0, "Dy": 0.0}, "lowest_empty_state_shares": {"O": 0.46, "Si": 0.0, "Hf": 0.05, "Te": 0.49, "Dy": 0.0}, "threshold_shift_V": -0.766, "largest_force_left_eV_per_angstrom": 0.107, "dopants": {"Dy": {"effective_coordination_number": 6.64, "oxygen_bond_angstrom": 2.319, "share_of_its_oxygens_on_Si": 0.0, "share_of_its_oxygens_on_Hf": 0.69}, "Te": {"effective_coordination_number": 3.35, "oxygen_bond_angstrom": 1.929, "share_of_its_oxygens_on_Si": 0.29, "share_of_its_oxygens_on_Hf": 0.29}}, "Si_O_Si_bridges": 45, "oxygens_on_one_Si": 6, "O_O_bonds": 0}, "structure_from_the_learned_potentials": {"cell_angstrom": [10.5, 10.5, 30.0], "elements": "O O O O O O Si O O O O Si O Si O O O O O O Si Si O O O Si O O Si Si O O Si O O O Si Si O O O Si O Si O Si O O O O O Si Si Si O O Si Si O Si O Si O Si O O O Si O O O Si O O O Hf O O O Hf Hf Hf O O O Hf Hf O O O O O O O O O O O Hf O O Hf O Hf O Hf O O Hf Hf O O Hf O O Hf Hf Hf O O O O O Hf Hf Hf O O O O O O Hf O O O Hf Hf O O Hf Hf O O O Te O O O O O O O Te O O O Dy Dy O O Te Te Te O Te O", "tags": "10001101011011010100010001101011110100110100101110011000110110110010001012112222121121221212222111111221211221212112211222212111121221121112221211111111111111111111111", "positions_angstrom": [[10.436, 4.822, 12.731], [0.661, 9.747, 8.226], [6.392, 0.08, 5.961], [7.056, 6.276, 7.85], [8.964, 1.435, 11.88], [6.66, 4.378, 9.786], [3.548, 4.322, 8.472], [9.336, 6.892, 18.92], [1.014, 5.761, 5.603], [9.545, 9.29, 12.409], [3.76, 9.594, 12.407], [2.032, 4.522, 5.902], [3.608, 7.021, 11.677], [6.5, 9.326, 9.995], [0.21, 8.219, 6.108], [8.921, 2.035, 9.498], [8.786, 9.761, 6.95], [3.669, 5.368, 9.679], [6.623, 9.384, 8.375], [3.448, 2.837, 9.12], [7.683, 5.137, 8.781], [3.648, 8.563, 11.137], [4.848, 4.446, 7.503], [6.923, 8.059, 6.025], [3.56, 4.6, 5.25], [10.236, 6.393, 9.566], [5.121, 4.829, 11.848], [0.083, 6.417, 8.014], [1.608, 10.071, 9.505], [8.781, 2.547, 7.975], [7.592, 8.339, 10.703], [2.501, 4.577, 11.964], [3.0, 9.342, 13.814], [2.235, 8.823, 10.346], [0.452, 0.403, 5.847], [0.485, 2.974, 11.011], [10.4, 6.648, 6.404], [6.131, 1.59, 6.528], [0.828, 5.476, 10.296], [2.707, 7.949, 16.88], [1.228, 3.154, 5.453], [0.943, 4.43, 11.517], [7.602, 1.926, 7.087], [0.953, 1.858, 6.414], [10.125, 7.822, 10.325], [5.069, 4.354, 5.896], [8.768, 5.762, 9.807], [5.001, 8.777, 10.281], [6.446, 2.515, 11.694], [2.431, 1.623, 7.023], [10.278, 2.245, 7.468], [10.018, 1.716, 10.674], [7.324, 1.161, 11.929], [3.51, 1.493, 8.215], [5.62, 2.829, 5.576], [5.017, 1.381, 7.681], [8.993, 8.092, 11.462], [6.489, 4.082, 11.384], [8.871, 6.285, 5.918], [3.722, 5.452, 11.298], [0.61, 0.528, 10.392], [7.275, 6.494, 6.259], [7.743, 4.595, 12.271], [8.943, 5.378, 12.994], [2.263, 4.556, 7.514], [8.531, 4.134, 7.843], [6.814, 0.251, 10.677], [10.399, 9.663, 6.78], [6.222, 5.468, 5.504], [3.064, 0.186, 9.024], [7.039, 4.374, 16.73], [7.186, 9.444, 6.84], [5.566, 6.702, 19.075], [4.011, 10.221, 24.738], [7.483, 9.244, 20.824], [9.185, 8.017, 20.651], [9.248, 2.575, 22.736], [7.508, 7.781, 24.692], [7.513, 10.224, 24.741], [5.759, 3.822, 24.32], [5.747, 2.814, 20.57], [7.51, 1.164, 23.216], [7.628, 10.258, 17.254], [7.459, 1.441, 21.061], [4.009, 2.528, 24.688], [0.434, 0.097, 19.426], [4.014, 6.408, 23.215], [9.26, 0.044, 22.927], [8.73, 5.3, 14.612], [4.008, 4.972, 24.746], [4.028, 9.148, 20.902], [2.254, 2.568, 22.735], [0.514, 4.968, 24.75], [9.256, 7.822, 22.735], [5.762, 0.045, 22.923], [7.448, 3.905, 20.592], [2.36, 1.427, 18.791], [5.724, 9.384, 19.026], [2.29, 2.736, 20.558], [9.25, 9.429, 19.099], [0.692, 3.964, 20.594], [5.763, 9.074, 24.313], [5.756, 2.572, 22.732], [4.021, 5.483, 19.608], [7.509, 4.973, 24.75], [9.249, 2.91, 20.513], [5.727, 1.396, 19.111], [0.504, 2.526, 24.691], [9.258, 3.823, 24.325], [5.807, 8.025, 20.609], [5.762, 5.293, 22.931], [3.926, 3.944, 20.96], [7.51, 6.412, 23.22], [4.053, 6.697, 21.176], [7.518, 6.703, 21.015], [2.264, 9.07, 24.313], [0.514, 6.406, 23.218], [7.455, 0.189, 19.356], [5.726, 9.911, 15.276], [2.27, 7.817, 22.728], [7.503, 2.53, 24.693], [4.018, 7.779, 24.686], [9.262, 5.296, 22.938], [2.221, 8.082, 20.656], [4.01, 1.159, 23.213], [0.406, 5.552, 19.236], [0.394, 6.646, 21.032], [0.451, 9.175, 20.904], [0.64, 1.422, 21.009], [0.519, 7.776, 24.685], [3.931, 10.295, 17.202], [2.262, 5.29, 22.928], [9.261, 9.075, 24.318], [3.944, 1.38, 21.024], [0.422, 10.4, 17.226], [0.512, 10.217, 24.744], [2.125, 0.644, 16.719], [4.063, 0.039, 19.446], [2.588, 4.053, 18.687], [2.258, 0.042, 22.924], [0.509, 1.158, 23.218], [2.26, 3.822, 24.321], [2.291, 6.567, 19.297], [5.763, 7.821, 22.728], [0.67, 5.992, 17.144], [7.315, 0.449, 15.395], [1.594, 8.638, 13.34], [2.196, 2.61, 16.26], [8.566, 9.525, 15.023], [2.23, 9.501, 19.184], [8.828, 6.906, 12.534], [9.375, 4.252, 18.946], [0.073, 8.051, 15.331], [10.478, 9.522, 14.077], [7.593, 7.033, 16.647], [7.031, 0.527, 13.362], [9.238, 1.428, 19.186], [7.418, 5.344, 18.889], [9.18, 8.539, 17.093], [2.563, 0.045, 14.813], [3.931, 8.283, 14.676], [3.631, 3.505, 17.166], [4.675, 8.676, 16.449], [1.878, 6.57, 15.878], [5.399, 4.112, 18.922], [7.032, 5.693, 15.468], [3.509, 5.27, 16.442]]}, "structure_after_r2SCAN": {"cell_angstrom": [10.5, 10.5, 30.0], "elements": "O O O O O O Si O O O O Si O Si O O O O O O Si Si O O O Si O O Si Si O O Si O O O Si Si O O O Si O Si O Si O O O O O Si Si Si O O Si Si O Si O Si O Si O O O Si O O O Si O O O Hf O O O Hf Hf Hf O O O Hf Hf O O O O O O O O O O O Hf O O Hf O Hf O Hf O O Hf Hf O O Hf O O Hf Hf Hf O O O O O Hf Hf Hf O O O O O O Hf O O O Hf Hf O O Hf Hf O O O Te O O O O O O O Te O O O Dy Dy O O Te Te Te O Te O", "tags": "10001101011011010100010001101011110100110100101110011000110110110010001012112222121121221212222111111221211221212112211222212111121221121112221211111111111111111111111", "positions_angstrom": [[10.371, 4.773, 12.77], [0.661, 9.747, 8.226], [6.392, 0.08, 5.961], [7.056, 6.276, 7.85], [8.907, 1.44, 11.87], [6.613, 4.405, 9.743], [3.548, 4.322, 8.472], [8.843, 6.82, 18.726], [1.014, 5.761, 5.603], [9.222, 9.299, 12.348], [3.538, 9.597, 12.362], [2.032, 4.522, 5.902], [3.57, 7.008, 11.675], [6.435, 9.271, 9.982], [0.21, 8.219, 6.108], [8.91, 2.021, 9.489], [8.786, 9.761, 6.95], [3.629, 5.371, 9.675], [6.623, 9.384, 8.375], [3.448, 2.837, 9.12], [7.683, 5.137, 8.781], [3.565, 8.545, 11.117], [4.848, 4.446, 7.503], [6.923, 8.059, 6.025], [3.56, 4.6, 5.25], [10.214, 6.413, 9.569], [5.074, 4.798, 11.825], [0.083, 6.417, 8.014], [1.597, 10.074, 9.503], [8.781, 2.547, 7.975], [7.441, 8.179, 10.646], [2.452, 4.57, 11.971], [2.666, 9.352, 13.713], [2.184, 8.767, 10.265], [0.452, 0.403, 5.847], [0.441, 2.984, 11.002], [10.4, 6.648, 6.404], [6.131, 1.59, 6.528], [0.786, 5.516, 10.347], [2.373, 7.855, 16.786], [1.228, 3.154, 5.453], [0.887, 4.434, 11.544], [7.602, 1.926, 7.087], [0.953, 1.858, 6.414], [10.025, 7.852, 10.288], [5.069, 4.354, 5.896], [8.766, 5.738, 9.806], [4.916, 8.798, 10.267], [6.378, 2.478, 11.53], [2.431, 1.623, 7.023], [10.278, 2.245, 7.468], [9.989, 1.709, 10.684], [7.263, 1.15, 11.877], [3.51, 1.493, 8.215], [5.62, 2.829, 5.576], [5.017, 1.381, 7.681], [8.854, 8.036, 11.413], [6.435, 4.057, 11.325], [8.871, 6.285, 5.918], [3.673, 5.438, 11.298], [0.598, 0.531, 10.398], [7.275, 6.494, 6.259], [7.7, 4.524, 12.213], [8.863, 5.324, 12.985], [2.263, 4.556, 7.514], [8.531, 4.134, 7.843], [6.838, 0.169, 10.655], [10.399, 9.663, 6.78], [6.222, 5.468, 5.504], [3.064, 0.186, 9.024], [6.646, 4.39, 16.556], [7.186, 9.444, 6.84], [5.075, 6.635, 18.899], [3.517, 10.155, 24.571], [7.002, 9.169, 20.667], [8.703, 7.939, 20.486], [8.753, 2.509, 22.57], [7.013, 7.715, 24.526], [7.019, 10.158, 24.574], [5.264, 3.756, 24.154], [5.267, 2.742, 20.41], [7.016, 1.098, 23.049], [7.18, 10.12, 17.129], [6.985, 1.377, 20.894], [3.514, 2.462, 24.521], [-0.039, 0.025, 19.281], [3.519, 6.342, 23.048], [8.766, -0.022, 22.76], [8.52, 5.267, 14.578], [3.513, 4.906, 24.579], [3.545, 9.082, 20.754], [1.759, 2.502, 22.569], [0.019, 4.902, 24.584], [8.761, 7.756, 22.568], [5.268, -0.021, 22.757], [6.967, 3.835, 20.423], [1.882, 1.353, 18.636], [5.239, 9.306, 18.869], [1.817, 2.678, 20.409], [8.792, 9.356, 18.95], [0.226, 3.9, 20.399], [5.268, 9.008, 24.146], [5.262, 2.506, 22.566], [3.54, 5.417, 19.431], [7.014, 4.907, 24.583], [8.774, 2.832, 20.346], [5.254, 1.32, 18.96], [0.009, 2.46, 24.524], [8.763, 3.757, 24.158], [5.319, 7.943, 20.447], [5.268, 5.227, 22.764], [3.45, 3.888, 20.792], [7.016, 6.346, 23.054], [3.571, 6.629, 21.0], [7.03, 6.626, 20.827], [1.77, 9.004, 24.147], [0.02, 6.34, 23.051], [6.984, 0.104, 19.218], [5.349, 9.931, 15.126], [1.775, 7.751, 22.562], [7.008, 2.464, 24.527], [3.523, 7.713, 24.519], [8.767, 5.23, 22.772], [1.741, 8.006, 20.496], [3.516, 1.093, 23.046], [-0.092, 5.488, 19.06], [-0.116, 6.568, 20.854], [-0.025, 9.106, 20.752], [0.149, 1.366, 20.84], [0.024, 7.71, 24.518], [3.495, 10.253, 17.064], [1.767, 5.224, 22.761], [8.767, 9.009, 24.152], [3.457, 1.319, 20.86], [-0.018, 10.343, 17.063], [0.017, 10.151, 24.577], [1.686, 0.625, 16.604], [3.585, -0.033, 19.307], [2.178, 3.956, 18.486], [1.764, -0.024, 22.758], [0.015, 1.092, 23.051], [1.765, 3.756, 24.154], [1.798, 6.473, 19.154], [5.268, 7.755, 22.562], [0.25, 5.972, 16.984], [6.958, 0.418, 15.334], [1.257, 8.699, 13.184], [1.776, 2.581, 16.111], [8.234, 9.542, 14.927], [1.754, 9.418, 19.026], [8.794, 6.837, 12.477], [8.89, 4.172, 18.78], [-0.274, 8.049, 15.179], [10.158, 9.552, 14.008], [7.162, 7.045, 16.382], [6.851, 0.608, 13.309], [8.758, 1.354, 19.02], [6.939, 5.277, 18.758], [8.792, 8.465, 16.945], [2.21, 0.049, 14.699], [3.55, 8.274, 14.593], [3.242, 3.442, 16.988], [4.331, 8.686, 16.334], [1.524, 6.523, 15.773], [4.927, 4.03, 18.733], [6.731, 5.647, 15.253], [3.09, 5.214, 16.307]]}, "notes_on_the_results": {"known_limit": "Where our DFT code holds a lanthanide's 4f shell in the core, it uses pslibrary's PAW files with an added f projector. That projector was set by agreement with VASP, so a repeat in VASP isn't wholly independent. "}, "run_times": ["melt and quench of 2 cells with the learned potential PET-MAD, 64 runs (167 atoms): 2,079 to 9,464 s each on 4 vCPUs (AMD EPYC, Intel Xeon).", "r²SCAN relaxation in our DFT code, 127 runs (167 atoms): 166 to 764 s each on 16 vCPUs (AMD EPYC, Intel Xeon).", "HSE06 single point in our DFT code, 4 runs (167 atoms): 463 to 773 s each on 16 vCPUs (AMD EPYC)."]}